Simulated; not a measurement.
{"series": "dissociative adsorption, as the site changes (reaction: Si₂H₆(g) → SiH₃* + SiH₃*; crystal: Ge; face: (001)-2×1; cover of the other sites: H; site's atoms: Ge and Sn)", "what_changes": "the site", "about": "These values are gathered from the members' own records, and the series may have further members that aren't given here. A pair of members is compared in the methods that have both. The methods disagree on it if two put it in opposite orders, each by more than any stated margin, and it's otherwise too close to tell if one is within that margin. Signs are counted likewise. A percentage is null where the mean size is within the margin. Agreement between methods doesn't show that they're right.", "quantities": [{"quantity": "the barrier from the lowest earlier minimum on the surface to the saddle, in eV", "methods_and_checks": ["Plane-wave PAW DFT on slabs in the DFT code, with no zero-point terms. A learned potential proposed the structures, r²SCAN+rVV10 converged them, and any other method is a single point on those. This sort of step missed our check against measurements. Against 3 measured activation energies of hydrides' and HCl's sticking on Si(001) and Ge(001), with zero-point terms added and the lowest of our mechanisms for each, r²SCAN+rVV10 was off by 0.33 eV on average (98% of their mean size), and too low in each. On the same structures the error was 0.26 eV (77%) in HSE06-D3(BJ), 0.21 eV (62%) in rev-vdW-DF2, 0.19 eV (57%) in RPBE. An apparent activation energy of sticking is only a rough measure of the saddle's energy from the gas. RPBE has no dispersion term, so can put a state that dispersion binds, as it does a large adsorbed molecule, far too high. The methods' agreement is therefore also counted without it. A value “on a cluster” is a hybrid's on the slab, corrected to the named method on a cluster that is cut from it, and so isn't independent of that hybrid's."], "members": [{"member": "at neighbouring atoms of two dimers in one row (bare Ge and bare Sn)", "note": "Its own record lists a doubt.", "r²SCAN+rVV10": 0.53, "HSE06-D3(BJ)": 0.63, "rev-vdW-DF2": 0.64, "RPBE": 0.75, "ωB97M-V on a cluster": 0.96}, {"member": "at the two atoms of one dimer (bare Ge and bare Sn)", "r²SCAN+rVV10": 0.36, "HSE06-D3(BJ)": 0.32, "rev-vdW-DF2": 0.4, "RPBE": 0.62, "ωB97M-V on a cluster": 0.36}], "agreement": {"margin": 0.03, "all methods but RPBE and ωB97M-V on a cluster": {"on_each_member's_sign": {"agree": 2, "disagree": 0}, "on_each_pair's_order": {"agree": 1, "disagree": 0}}, "all methods": {"on_each_member's_sign": {"agree": 2, "disagree": 0}, "on_each_pair's_order": {"agree": 1, "disagree": 0}}, "HSE06-D3(BJ) against r²SCAN+rVV10": {"on_each_member's_sign": {"agree": 2, "disagree": 0}, "on_each_pair's_order": {"agree": 1, "disagree": 0}, "mean_difference": 0.03, "mean_absolute_difference_as_percent_of_the_mean_size": 15.7, "mean_absolute_difference_in_changes_between_members_as_percent_of_their_mean_size": 82.4}, "rev-vdW-DF2 against r²SCAN+rVV10": {"on_each_member's_sign": {"agree": 2, "disagree": 0}, "on_each_pair's_order": {"agree": 1, "disagree": 0}, "mean_difference": 0.075, "mean_absolute_difference_as_percent_of_the_mean_size": 16.9, "mean_absolute_difference_in_changes_between_members_as_percent_of_their_mean_size": 41.2}, "RPBE against r²SCAN+rVV10": {"on_each_member's_sign": {"agree": 2, "disagree": 0}, "on_each_pair's_order": {"agree": 1, "disagree": 0}, "mean_difference": 0.24, "mean_absolute_difference_as_percent_of_the_mean_size": 53.9, "mean_absolute_difference_in_changes_between_members_as_percent_of_their_mean_size": 23.5}, "ωB97M-V on a cluster against r²SCAN+rVV10": {"on_each_member's_sign": {"agree": 2, "disagree": 0}, "on_each_pair's_order": {"agree": 1, "disagree": 0}, "mean_difference": 0.215, "mean_absolute_difference_as_percent_of_the_mean_size": 48.3, "mean_absolute_difference_in_changes_between_members_as_percent_of_their_mean_size": 252.9}}}, {"quantity": "the largest rise on the whole way from the reactants to the products, any desorption included, in eV", "methods_and_checks": ["Plane-wave PAW DFT on slabs in the DFT code, with no zero-point terms. A learned potential proposed the structures, r²SCAN+rVV10 converged them, and any other method is a single point on those. This sort of step missed our check against measurements. Against 3 measured activation energies of hydrides' and HCl's sticking on Si(001) and Ge(001), with zero-point terms added and the lowest of our mechanisms for each, r²SCAN+rVV10 was off by 0.33 eV on average (98% of their mean size), and too low in each. On the same structures the error was 0.26 eV (77%) in HSE06-D3(BJ), 0.21 eV (62%) in rev-vdW-DF2, 0.19 eV (57%) in RPBE. An apparent activation energy of sticking is only a rough measure of the saddle's energy from the gas. RPBE has no dispersion term, so can put a state that dispersion binds, as it does a large adsorbed molecule, far too high. The methods' agreement is therefore also counted without it. A value “on a cluster” is a hybrid's on the slab, corrected to the named method on a cluster that is cut from it, and so isn't independent of that hybrid's."], "members": [{"member": "at neighbouring atoms of two dimers in one row (bare Ge and bare Sn)", "note": "Its own record lists a doubt.", "r²SCAN+rVV10": 0.53, "HSE06-D3(BJ)": 0.63, "rev-vdW-DF2": 0.64, "RPBE": 0.97, "ωB97M-V on a cluster": 0.96}, {"member": "at the two atoms of one dimer (bare Ge and bare Sn)", "r²SCAN+rVV10": 0.36, "HSE06-D3(BJ)": 0.32, "rev-vdW-DF2": 0.4, "RPBE": 0.83, "ωB97M-V on a cluster": 0.36}], "agreement": {"margin": 0.03, "all methods but RPBE and ωB97M-V on a cluster": {"on_each_member's_sign": {"agree": 2, "disagree": 0}, "on_each_pair's_order": {"agree": 1, "disagree": 0}}, "all methods": {"on_each_member's_sign": {"agree": 2, "disagree": 0}, "on_each_pair's_order": {"agree": 1, "disagree": 0}}, "HSE06-D3(BJ) against r²SCAN+rVV10": {"on_each_member's_sign": {"agree": 2, "disagree": 0}, "on_each_pair's_order": {"agree": 1, "disagree": 0}, "mean_difference": 0.03, "mean_absolute_difference_as_percent_of_the_mean_size": 15.7, "mean_absolute_difference_in_changes_between_members_as_percent_of_their_mean_size": 82.4}, "rev-vdW-DF2 against r²SCAN+rVV10": {"on_each_member's_sign": {"agree": 2, "disagree": 0}, "on_each_pair's_order": {"agree": 1, "disagree": 0}, "mean_difference": 0.075, "mean_absolute_difference_as_percent_of_the_mean_size": 16.9, "mean_absolute_difference_in_changes_between_members_as_percent_of_their_mean_size": 41.2}, "RPBE against r²SCAN+rVV10": {"on_each_member's_sign": {"agree": 2, "disagree": 0}, "on_each_pair's_order": {"agree": 1, "disagree": 0}, "mean_difference": 0.455, "mean_absolute_difference_as_percent_of_the_mean_size": 102.2, "mean_absolute_difference_in_changes_between_members_as_percent_of_their_mean_size": 17.6}, "ωB97M-V on a cluster against r²SCAN+rVV10": {"on_each_member's_sign": {"agree": 2, "disagree": 0}, "on_each_pair's_order": {"agree": 1, "disagree": 0}, "mean_difference": 0.215, "mean_absolute_difference_as_percent_of_the_mean_size": 48.3, "mean_absolute_difference_in_changes_between_members_as_percent_of_their_mean_size": 252.9}}}, {"quantity": "the saddle's energy from the gas, in eV", "methods_and_checks": ["Plane-wave PAW DFT on slabs in the DFT code, with no zero-point terms. A learned potential proposed the structures, r²SCAN+rVV10 converged them, and any other method is a single point on those. This sort of step missed our check against measurements. Against 3 measured activation energies of hydrides' and HCl's sticking on Si(001) and Ge(001), with zero-point terms added and the lowest of our mechanisms for each, r²SCAN+rVV10 was off by 0.33 eV on average (98% of their mean size), and too low in each. On the same structures the error was 0.26 eV (77%) in HSE06-D3(BJ), 0.21 eV (62%) in rev-vdW-DF2, 0.19 eV (57%) in RPBE. An apparent activation energy of sticking is only a rough measure of the saddle's energy from the gas. RPBE has no dispersion term, so can put a state that dispersion binds, as it does a large adsorbed molecule, far too high. The methods' agreement is therefore also counted without it. A value “on a cluster” is a hybrid's on the slab, corrected to the named method on a cluster that is cut from it, and so isn't independent of that hybrid's."], "members": [{"member": "at neighbouring atoms of two dimers in one row (bare Ge and bare Sn)", "note": "Its own record lists a doubt.", "r²SCAN+rVV10": 0.04, "HSE06-D3(BJ)": -0.03, "rev-vdW-DF2": 0.24, "RPBE": 0.97, "ωB97M-V on a cluster": 0.37}, {"member": "at the two atoms of one dimer (bare Ge and bare Sn)", "r²SCAN+rVV10": -0.1, "HSE06-D3(BJ)": -0.3, "rev-vdW-DF2": 0.0, "RPBE": 0.83, "ωB97M-V on a cluster": -0.2}], "agreement": {"margin": 0.03, "all methods but RPBE and ωB97M-V on a cluster": {"on_each_member's_sign": {"agree": 0, "disagree": 0, "too_close_to_tell": 2}, "on_each_pair's_order": {"agree": 1, "disagree": 0}}, "all methods": {"on_each_member's_sign": {"agree": 0, "disagree": 1, "too_close_to_tell": 1}, "on_each_pair's_order": {"agree": 1, "disagree": 0}}, "HSE06-D3(BJ) against r²SCAN+rVV10": {"on_each_member's_sign": {"agree": 1, "disagree": 0, "too_close_to_tell": 1}, "on_each_pair's_order": {"agree": 1, "disagree": 0}, "mean_difference": -0.135, "mean_absolute_difference_as_percent_of_the_mean_size": 192.9, "mean_absolute_difference_in_changes_between_members_as_percent_of_their_mean_size": 92.9}, "rev-vdW-DF2 against r²SCAN+rVV10": {"on_each_member's_sign": {"agree": 1, "disagree": 0, "too_close_to_tell": 1}, "on_each_pair's_order": {"agree": 1, "disagree": 0}, "mean_difference": 0.15, "mean_absolute_difference_as_percent_of_the_mean_size": 214.3, "mean_absolute_difference_in_changes_between_members_as_percent_of_their_mean_size": 71.4}, "RPBE against r²SCAN+rVV10": {"on_each_member's_sign": {"agree": 1, "disagree": 1}, "on_each_pair's_order": {"agree": 1, "disagree": 0}, "mean_difference": 0.93, "mean_absolute_difference_as_percent_of_the_mean_size": 1328.6, "mean_absolute_difference_in_changes_between_members_as_percent_of_their_mean_size": 0.0}, "ωB97M-V on a cluster against r²SCAN+rVV10": {"on_each_member's_sign": {"agree": 2, "disagree": 0}, "on_each_pair's_order": {"agree": 1, "disagree": 0}, "mean_difference": 0.115, "mean_absolute_difference_as_percent_of_the_mean_size": 307.1, "mean_absolute_difference_in_changes_between_members_as_percent_of_their_mean_size": 307.1}}}, {"quantity": "the adsorption energy, in eV", "methods_and_checks": ["Plane-wave PAW DFT on slabs in the DFT code, with no zero-point terms. A learned potential proposed the structures, r²SCAN+rVV10 converged them, and any other method is a single point on those. This sort of step missed our check against measurements. Against 3 measured activation energies of hydrides' and HCl's sticking on Si(001) and Ge(001), with zero-point terms added and the lowest of our mechanisms for each, r²SCAN+rVV10 was off by 0.33 eV on average (98% of their mean size), and too low in each. On the same structures the error was 0.26 eV (77%) in HSE06-D3(BJ), 0.21 eV (62%) in rev-vdW-DF2, 0.19 eV (57%) in RPBE. An apparent activation energy of sticking is only a rough measure of the saddle's energy from the gas. RPBE has no dispersion term, so can put a state that dispersion binds, as it does a large adsorbed molecule, far too high. The methods' agreement is therefore also counted without it. A value “on a cluster” is a hybrid's on the slab, corrected to the named method on a cluster that is cut from it, and so isn't independent of that hybrid's."], "members": [{"member": "at neighbouring atoms of two dimers in one row (bare Ge and bare Sn)", "note": "Its own record lists a doubt.", "r²SCAN+rVV10": -0.49, "HSE06-D3(BJ)": -0.66, "rev-vdW-DF2": -0.4, "RPBE": 0.23, "ωB97M-V on a cluster": -0.59}, {"member": "at the two atoms of one dimer (bare Ge and bare Sn)", "r²SCAN+rVV10": -0.46, "HSE06-D3(BJ)": -0.62, "rev-vdW-DF2": -0.4, "RPBE": 0.21, "ωB97M-V on a cluster": -0.57}], "agreement": {"margin": 0.03, "all methods but RPBE and ωB97M-V on a cluster": {"on_each_member's_sign": {"agree": 2, "disagree": 0}, "on_each_pair's_order": {"agree": 0, "disagree": 0, "too_close_to_tell": 1}}, "all methods": {"on_each_member's_sign": {"agree": 0, "disagree": 2}, "on_each_pair's_order": {"agree": 0, "disagree": 0, "too_close_to_tell": 1}}, "HSE06-D3(BJ) against r²SCAN+rVV10": {"on_each_member's_sign": {"agree": 2, "disagree": 0}, "on_each_pair's_order": {"agree": 0, "disagree": 0, "too_close_to_tell": 1}, "mean_difference": -0.165, "mean_absolute_difference_as_percent_of_the_mean_size": 34.7, "mean_absolute_difference_in_changes_between_members_as_percent_of_their_mean_size": null}, "rev-vdW-DF2 against r²SCAN+rVV10": {"on_each_member's_sign": {"agree": 2, "disagree": 0}, "on_each_pair's_order": {"agree": 0, "disagree": 0, "too_close_to_tell": 1}, "mean_difference": 0.075, "mean_absolute_difference_as_percent_of_the_mean_size": 15.8, "mean_absolute_difference_in_changes_between_members_as_percent_of_their_mean_size": null}, "RPBE against r²SCAN+rVV10": {"on_each_member's_sign": {"agree": 0, "disagree": 2}, "on_each_pair's_order": {"agree": 0, "disagree": 0, "too_close_to_tell": 1}, "mean_difference": 0.695, "mean_absolute_difference_as_percent_of_the_mean_size": 146.3, "mean_absolute_difference_in_changes_between_members_as_percent_of_their_mean_size": null}, "ωB97M-V on a cluster against r²SCAN+rVV10": {"on_each_member's_sign": {"agree": 2, "disagree": 0}, "on_each_pair's_order": {"agree": 0, "disagree": 0, "too_close_to_tell": 1}, "mean_difference": -0.105, "mean_absolute_difference_as_percent_of_the_mean_size": 22.1, "mean_absolute_difference_in_changes_between_members_as_percent_of_their_mean_size": null}}}, {"quantity": "the reaction energy, in eV", "methods_and_checks": ["Plane-wave PAW DFT on slabs in the DFT code, with no zero-point terms. A learned potential proposed the structures, r²SCAN+rVV10 converged them, and any other method is a single point on those. This sort of step missed our check against measurements. Against 3 measured activation energies of hydrides' and HCl's sticking on Si(001) and Ge(001), with zero-point terms added and the lowest of our mechanisms for each, r²SCAN+rVV10 was off by 0.33 eV on average (98% of their mean size), and too low in each. On the same structures the error was 0.26 eV (77%) in HSE06-D3(BJ), 0.21 eV (62%) in rev-vdW-DF2, 0.19 eV (57%) in RPBE. An apparent activation energy of sticking is only a rough measure of the saddle's energy from the gas. RPBE has no dispersion term, so can put a state that dispersion binds, as it does a large adsorbed molecule, far too high. The methods' agreement is therefore also counted without it. A value “on a cluster” is a hybrid's on the slab, corrected to the named method on a cluster that is cut from it, and so isn't independent of that hybrid's."], "members": [{"member": "at neighbouring atoms of two dimers in one row (bare Ge and bare Sn)", "note": "Its own record lists a doubt.", "r²SCAN+rVV10": -2.0, "HSE06-D3(BJ)": -2.21, "rev-vdW-DF2": -1.59, "RPBE": -1.06, "ωB97M-V on a cluster": -2.23}, {"member": "at the two atoms of one dimer (bare Ge and bare Sn)", "r²SCAN+rVV10": -1.8, "HSE06-D3(BJ)": -1.99, "rev-vdW-DF2": -1.42, "RPBE": -0.92, "ωB97M-V on a cluster": -2.0}], "agreement": {"margin": 0.03, "all methods but RPBE and ωB97M-V on a cluster": {"on_each_member's_sign": {"agree": 2, "disagree": 0}, "on_each_pair's_order": {"agree": 1, "disagree": 0}}, "all methods": {"on_each_member's_sign": {"agree": 2, "disagree": 0}, "on_each_pair's_order": {"agree": 1, "disagree": 0}}, "HSE06-D3(BJ) against r²SCAN+rVV10": {"on_each_member's_sign": {"agree": 2, "disagree": 0}, "on_each_pair's_order": {"agree": 1, "disagree": 0}, "mean_difference": -0.2, "mean_absolute_difference_as_percent_of_the_mean_size": 10.5, "mean_absolute_difference_in_changes_between_members_as_percent_of_their_mean_size": 10.0}, "rev-vdW-DF2 against r²SCAN+rVV10": {"on_each_member's_sign": {"agree": 2, "disagree": 0}, "on_each_pair's_order": {"agree": 1, "disagree": 0}, "mean_difference": 0.395, "mean_absolute_difference_as_percent_of_the_mean_size": 20.8, "mean_absolute_difference_in_changes_between_members_as_percent_of_their_mean_size": 15.0}, "RPBE against r²SCAN+rVV10": {"on_each_member's_sign": {"agree": 2, "disagree": 0}, "on_each_pair's_order": {"agree": 1, "disagree": 0}, "mean_difference": 0.91, "mean_absolute_difference_as_percent_of_the_mean_size": 47.9, "mean_absolute_difference_in_changes_between_members_as_percent_of_their_mean_size": 30.0}, "ωB97M-V on a cluster against r²SCAN+rVV10": {"on_each_member's_sign": {"agree": 2, "disagree": 0}, "on_each_pair's_order": {"agree": 1, "disagree": 0}, "mean_difference": -0.215, "mean_absolute_difference_as_percent_of_the_mean_size": 11.3, "mean_absolute_difference_in_changes_between_members_as_percent_of_their_mean_size": 15.0}}}]}